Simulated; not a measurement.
{"formula": "SrMgNiF6", "space_group": "P-31c", "property": "Bader charges", "method": {"name": "r²SCAN+U (U = 2.4 eV on Ni), with Bader's analysis of the density", "program": "our DFT code", "known_error": "In our tests on over 100 crystals, our DFT code's and VASP's mean charges of an element differed by 0.01 e in the median, and by about 0.3 e at most, in perchlorates, where our DFT code's match a calculation with all the electrons."}, "notes": ["A Bader charge is not an oxidation state: in a salt it's usually smaller, and in an alloy it also counts how the atoms share the space.", "Our own script averages the atoms' charges, and gives any maximum of the density on a bond between two like atoms of a non-metal or metalloid to those atoms.", "The remaining notes are on the crystal's structure and ground state.", "In our tests on five chlorides and bromides, the gap in r²SCAN with a U was up to 1.5 eV too narrow. We have tested no fluoride, whose gap may be several eV too narrow.", "r²SCAN+U can choose the wrong magnetic order, or give one to a crystal that really has none."], "caution": "The crystal's structure or ground state is in some doubt; see the notes after the results.", "structure": {"cell": {"a": 5.235, "c": 10.438}, "sites": [["Sr", "2b", 0, 0, 0], ["Mg", "2c", "1/3", "2/3", 0.25], ["Ni", "2d", "2/3", "1/3", 0.25], ["F", "12i", 0.0034, 0.3673, 0.1447]], "relaxed_in": "r²SCAN+U (U = 2.4 eV on Ni)", "starting_structure": "a calculated one from the Alexandria database"}, "values": {"mean_charges_e": {"Sr": 1.76, "Mg": 1.79, "Ni": 1.48, "F": -0.84}, "mean_basin_volumes_Å3": {"Sr": 17.6, "Mg": 4.4, "Ni": 8.8, "F": 15.5}}, "ground_state": {"method": "r²SCAN+U", "program": "our DFT code", "energy_above_hull_meV_per_atom": 18, "magnetic_order": "ferromagnetic", "kind_of_order_is_decided_in_this_method": false}, "notes_on_the_results": {"notes": ["The remaining notes are on the crystal's structure and ground state.", "The magnetic order is undecided, since the lowest states are too close to rank with confidence."]}, "run_times": {"this_property": ["Our DFT code, r²SCAN+U single point with Bader charges (18 atoms, 196 k-points, spin-polarised): 20 s on 16 vCPUs (AMD EPYC)."]}}